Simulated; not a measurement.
{"formula": "Y2Mg3Pd2", "space_group": "C2/m", "property": "optical response and colour of a metal", "method": {"name": "r²SCAN", "program": "dft", "known_error": "In our tests on 21 metals, its reflectance near 633 nm missed the measured one by 4 percentage points in the median, but by 19 to 28 in copper, TiN and AuAl₂, and in an earlier test by 38 in VN."}, "notes": ["The spectrum is that of independent particles, without local fields or spin–orbit coupling. The free electrons' damping isn't calculated, but taken as 0.1 eV. The transitions between bands are smeared by 0.1 eV, and their lifetimes, which would smooth peaks and dips, are left out.", "A reflectance is a flat surface's at normal incidence, and the colour is that of its mirror reflection in daylight. They and ε are means over polarisations. The film is free-standing and has that mean ε, and the sunlight is AM1.5G. The sphere is far smaller than the wavelength, and a value for a range is a mean over photon energy.", "The lowest plasmon is taken as the first energy at which ε₁ rises through zero with an ε₂ under 2, or under 5 if that zero is sharp. The strongest peak of energy loss can lie far higher. Over 8 eV ε₁ often grazes zero, so the plasmon can be many eV wide, and another zero could have counted. Its energy hasn't been tested against measurement."], "values": {"unscreened_plasma_energy_of_free_electrons_eV": 4.2, "least_unscreened_plasma_energy_over_polarisations_eV": 3.43, "polarisation_of_plasmon_and_onset": "in the direction in which the crystal conducts best", "lowest_plasmon_eV": 10.82, "interband_onset_eV": null, "reflectance_percent": {"450 nm": 53, "550 nm": 59, "633 nm": 67, "650 nm": 68}, "permittivity_at_633_nm": {"ε1": -10, "ε2": 11}, "interband_ε2": {"0.5 eV": 98, "0.75 eV": 63, "1 eV": 40, "1.25 eV": 25, "1.5 eV": 17, "2 eV": 10, "3 eV": 5.9, "5 eV": 5.5}, "plasmonic_quality_−ε1/ε2_at_633_nm": 0.9, "colour_CIELAB": {"L*": 82, "a*": 2, "b*": 7, "C*": 8}, "sunlight_absorbed_by_an_opaque_piece_percent": 32, "daylight_through_a_10_nm_film_percent": 39, "width_of_hyperbolic_range_eV": 0.0, "absorption_of_a_small_sphere_in_water_um2_per_um3": {"400 to 700 nm": 30, "700 to 1350 nm": 4.4}, "mean_interband_ε2_from_800_to_2500_nm": 45}, "structure": {"cell": {"a": 10.297, "b": 4.028, "c": 7.569, "beta": 96.12}, "sites": [["Y", "4i", 0.376, 0, 0.6417], ["Mg", "2a", 0, 0, 0], ["Mg", "4i", 0.3139, 0, 0.1365], ["Pd", "4i", 0.0918, 0, 0.6503]], "relaxed_in": "r²SCAN", "starting_structure": "a calculated one from the Alexandria database"}, "ground_state": {"method": "r²SCAN", "program": "dft", "energy_above_hull_meV_per_atom": 45, "magnetic_order": "none"}, "notes_on_the_results": {"notes": ["The free electrons' plasma energy is 4.20 eV (4.6 along b, 4.4 nearly perpendicular to the ab plane and 3.4 at 4° from a). The plasmon is given for light polarised in the direction in which the crystal conducts best. With the transitions between bands, the lowest plasmon lies at 10.82 eV, where that polarisation's ε₁ rises through zero and ε₂, with the free electrons' part, is 0.84.", "Up to 8 eV, the mean ε₂ of the transitions between bands has a local peak of 7.7 at 4.2 eV. For light polarised in the direction in which the crystal conducts best, the ε₂ of the transitions between bands is already over 1 at 0.3 eV, the lowest energy that is looked at, so no onset is given. A clear window, in which it stays under 1 just above the plasmon, is looked for only where the plasmon lies under 5 eV.", "At 633 nm, depending on the polarisation, the reflectance runs from 62 to 71%, a contrast of 8 points by the unrounded values.", "The absorption of a small sphere of it in water has no strong, clear peak between 0.5 and 5 eV, but rises to 94 μm² per μm³ by 5 eV. The sphere's plasmon needs ε₁ near −3.5 and a small ε₂.", "From 2.98 eV to 3.70 eV, ε₁ is negative for one polarisation and positive for another. But to count as hyperbolic it has to be larger in size than ε₂ in both, and no such range is 0.05 eV wide. Within that stretch it comes nearest at 3.28 eV, where ε is −3.3 + 6.6i at 30° from a and 2.6 + 7.6i at 23° from c.", "The remaining notes are on the crystal's structure and ground state.", "Another structure of this formula, one from Alexandria in space group C2/m too but with its atoms arranged differently, lies 39 meV per atom below the crystal."]}, "run_times": {"this_property": ["r²SCAN single point with independent-particle optics (7 atoms, 432 k-points, 216-point k-mesh for the optics, 111 bands, k·p interpolation between the k-points): 98 s on 4 vCPUs (Intel Xeon)."]}}